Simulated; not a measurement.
{"formula": "TlSrCl3", "space_group": "Cmcm", "property": "orbital make-up of the electronic states", "method": {"name": "r²SCAN+rVV10, with Löwdin's projections of the states", "program": "our DFT code", "known_error": "In our tests on 61 crystals, our DFT code and VASP agreed within 0.05 eV on a centre and 1 point on a share nine times in ten, but another choice of orbitals often changes a share by 10 to 60% of itself, and typically moves a centre by 0.1 eV, or by 0.3 for an early metal's d and 0.7 for a metal's p."}, "notes": ["Our DFT code projects the states on free atoms' orbitals, made orthogonal by Löwdin's method, and our own script averages over energy, so counts and shares are approximate.", "A shell's centre is the mean energy of the middle 80% of its filled states, over all its element's atoms, and its marks are the means around their 10% and 90% points. Its count includes its share of the bonds, so a formally empty shell has one too.", "Energies are from the valence-band top, and states are counted down to −17 eV. A shell may have gaps between its marks, so its centre is a mean and needn't be a level. Weight in a distant band can pull a mark far out, and the centre too.", "The shares of the highest filled and the lowest empty state are means over any states that are degenerate with them. Those within 0.3 eV can differ, since a flatter band nearby can outweigh that state.", "The rest of the states lies in shells that aren't named, such as most elements' outer s, or in no orbital, as between the atoms. Most metals' empty p shells aren't projected on, so their neighbours' counts and shares take in part of that weight.", "The empty d shell of Sr is projected on for the shares, and not for the counts.", "The d shell of Sr is wide enough to take in part of the neighbours' states, so its weight in the filled states can be too high.", "These states are calculated without spin–orbit coupling, which would split Tl 6p.", "The remaining notes are on the crystal's structure and ground state.", "Without spin–orbit coupling, the gap in r²SCAN+rVV10 of a halide of Tl or Pb is typically about 10% too narrow.", "With spin–orbit coupling a gap in r²SCAN+rVV10 is usually too narrow, so it needn't be nearer the real one than the gap without."], "structure": {"cell": {"a": 4.273, "b": 13.341, "c": 10.609}, "sites": [["Tl", "4c", 0, 0.2522, 0.25], ["Sr", "4a", 0, 0, 0], ["Cl", "4c", 0, 0.9229, 0.25], ["Cl", "8f", 0, 0.3605, 0.5525]], "relaxed_in": "r²SCAN+rVV10", "starting_structure": "a calculated one, made by putting other elements into a structure from the Materials Project or the Crystallography Open Database and relaxing it with the learned potential PET-OMat"}, "values": {"filled_shells": {"Tl 6s": {"electrons_per_atom": 2.0, "centre_eV": -2.76, "lower_mark_eV": -4.1, "upper_mark_eV": -0.3}, "Tl 6p": {"electrons_per_atom": 0.8, "centre_eV": null, "lower_mark_eV": null, "upper_mark_eV": -1.4}, "Cl 3p": {"electrons_per_atom": 5.7, "centre_eV": -1.54, "lower_mark_eV": -2.6, "upper_mark_eV": -0.7}}, "shares_within_0.3_eV_of_the_valence_band_top_percent": {"Cl 3p": 63, "Tl 6s": 33, "Sr 4d": 2, "the rest": 1}, "shares_within_0.3_eV_of_the_conduction_band_bottom_percent": {"Tl 6p": 64, "Sr 4d": 10, "Cl 3p": 4, "Tl 6s": 1, "the rest": 21}, "shares_of_the_highest_filled_state_percent": {"Cl 3p": 66, "Tl 6s": 32, "Tl 6p": 1, "the rest": 1}, "shares_of_the_lowest_empty_state_percent": {"Tl 6p": 63, "Sr 4d": 10, "Cl 3p": 2, "the rest": 24}}, "ground_state": {"method": "r²SCAN+rVV10", "program": "our DFT code", "energy_above_hull_meV_per_atom": 44, "magnetic_order": "none"}, "notes_on_the_results": {"notes": ["Part of Tl 6p lies far down, among the s bands, which pull its lower mark down to −14.0 eV, and can pull its centre too, which comes out at −4.32 eV, so neither is given as a value."]}, "run_times": {"this_property": ["Our DFT code, r²SCAN+rVV10 single point with density of states, 2 runs (10 atoms, 108 k-points, 1,176-point k-mesh for the density of states): 14 to 25 s each on 16 vCPUs.", "Of these, the runs added for the analysis of the shells (methods run: r²SCAN+rVV10) used 6.7 vCPU-minutes.", "Of these, the runs added for the analysis of the band edges (methods run: r²SCAN+rVV10) used 3.7 vCPU-minutes.", "A calculation may also rest on runs that weren't added for it."]}}